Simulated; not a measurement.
{"formula": "ZnRhF5", "space_group": "C2/c", "property": "point defect", "of": {"defect": "Li on Zn's site"}, "method": {"name": "HSE06 supercell at one k-point, with the atoms held where r²SCAN left them after a search in PBEsol, and corrected for its size", "program": "VASP 6.6.1, with our DFT code for the band gap and the permittivities, and pydefect 0.10.1 for the correction", "known_error": "Only two deep acceptors' levels were checked, which were 0.06 and 0.13 eV deeper than measured; it binds localised holes less deeply than our study in r²SCAN, by up to 2 eV in the widest gaps."}, "notes": ["Charges from +1 to −1 were calculated, in a supercell of 70 atoms whose images lie 9.7 Å apart. There, at one mean-value k-point, away from Γ, VASP relaxed eight defect structures with PBEsol, and then, with r²SCAN, the best at each charge that the defect held. A relaxation stops, often at its first step in the second functional, once it is predicted to gain under 4 meV more in the first or 8 meV in the second, and that gain is counted. One that runs out of steps may have up to 50 meV left. The size correction (after Kumagai and Oba) uses a static permittivity of 5.1 to 12.5 by axis.", "Only the nearest neighbours are listed, so longer bonds may be left out.", "In such a compound of Rh, HSE06's gap may be too wide as well as too narrow, and the levels' depths err with it.", "The remaining notes are on the crystal's structure and ground state.", "In our tests on compounds of Rh, Ir, Pd, Pt or Au with oxygen or a halogen, the gap in r²SCAN was typically 30 to 50% narrower than HSE06's, which may itself be too wide."], "caution": "The crystal's structure or ground state is in some doubt; see the notes after the results.", "values": {"host_band_gap_eV": 3.23, "stable_charges": [0, -1], "further_charges_may_be_stable": true, "transition_levels": [{"charges": "0/-1", "above_valence_band_eV": 0.81, "below_conduction_band_eV": 2.42}]}, "structure": {"cell": {"a": 8.333, "b": 6.293, "c": 7.351, "beta": 114.21}, "sites": [["Zn", "4e", 0, 0.4811, 0.25], ["Rh", "4a", 0, 0, 0], ["F", "4e", 0, 0.1179, 0.25], ["F", "8f", -0.035, 0.3059, 0.5337], ["F", "8f", 0.2482, 0.5662, 0.8546]], "relaxed_in": "r²SCAN", "starting_structure": "a calculated one from the Alexandria database"}, "ground_state": {"method": "r²SCAN", "program": "our DFT code", "energy_above_hull_meV_per_atom": 71, "magnetic_order": "none"}, "notes_on_the_results": {"notes": ["VASP then ran HSE06 on two of the defect's structures and on the perfect cell, with the atoms held. Those are the states that were stable in r²SCAN or might become so, and the hybrid hasn't tested any other charge. The valence-band top is the perfect cell's highest level, moved by r²SCAN's step from its k-point to the true top, and the gap of 3.2 eV is HSE06's by our DFT code.", "As the Fermi level rises through the gap, the defect's charge goes from 0 to −1. (0/−1) lies 0.81 eV above the valence-band top and 2.42 eV below the conduction-band bottom. No positive state was found to be stable in the gap (but no starting structure put a second hole into the first one's distortion).", "Counting from the valence-band top, the study from r²SCAN's energies, in the same gap, has (0/−1) at 1.38 eV. That study's energy at a charge of 0 isn't plain r²SCAN's, whose self-interaction tends to spread a carrier. The trapped hole's energy is taken from its orbital, as calculated in the same structure without that carrier.", "At a charge of −1, it has 5 F at 1.88 to 2.44 Å, where Zn had 5 F at 1.91 to 2.29 Å. At a charge of 0, with one unpaired electron and 73% of the atoms' spin on one Rh, it has 5 F at 1.83 to 2.46 Å, where Zn had 5 F at 1.91 to 2.29 Å.", "With self-interaction taken out, the study in r²SCAN traps a hole 1.38 eV from the valence-band top, at a charge of 0. Methods can differ by half an eV or more on such a carrier, even on one structure.", "The remaining notes are on the crystal's structure and ground state.", "The crystal's relaxation moved far from the starting structure."]}, "run_times": {"this_property": ["Our DFT code, r²SCAN single point (14 atoms, 63 k-points): 5 s on 4 vCPUs (AMD EPYC).", "Our DFT code, HSE06 single point with band energies (14 atoms, 98 k-points, bands at 2 k-points): 72 s on 16 vCPUs (Intel Xeon).", "Our DFT code, r²SCAN single point with band energies (14 atoms, 128 k-points, bands at 4 k-points): 7 s on 4 vCPUs (AMD EPYC).", "Our DFT code, r²SCAN DFPT Γ-point phonons, permittivity and Born charges with their ground state (14 atoms, 147 k-points, further k-points of its own for the field's response): 86 s on 16 vCPUs (Intel Xeon).", "pydefect, finite-size charge corrections, 16 runs: 2 to 3 s each on 4 vCPUs, summing to 41 s.", "Its runs, timed or not, include those on the perfect crystal, and the semilocal search for the defect's structures."]}}